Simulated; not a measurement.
{"formula": "Na3Nd2AcTe6", "space_group": "C2/m", "property": "refractive index and optical absorption", "method": {"name": "r²SCAN+rVV10 by independent particles, moved to HSE06's gap, without excitons, local fields, phonons or spin–orbit coupling", "program": "our DFT code", "known_error": "We have no test with 4f electrons held in the core, and in our tests on 54 other crystals with direct gaps over 1.2 eV, it missed the refractive index measured below the gap by 3% on average."}, "notes": ["If p, d or f levels of Te form a band edge, spin–orbit coupling mixes them, which can brighten a weak or forbidden transition, though not one that parity forbids. The 4f electrons of Nd are held in the core, so every transition from or to them is missing, and the real crystal can absorb light below these onsets.", "The onsets share the error of HSE06's gap. In our tests on six semiconductors with 4f electrons in the core, HSE06's gap was narrower than the measured one, mostly an edge of absorption, by 0.35 eV on average and by up to 0.6.", "Coordinates of k are in the reciprocal axes of the conventional cell.", "The remaining notes are on the crystal's structure and ground state.", "Nd is calculated as trivalent, with its 4f electrons held in the core, so their moment and levels are left out. Its PAW file is pslibrary's, regenerated with an added f projector that was set by agreement with VASP.", "The gap in r²SCAN+rVV10 is typically 20 to 30% too narrow, by our tests.", "With spin–orbit coupling a gap in r²SCAN+rVV10 is usually too narrow, so it needn't be nearer the real one than the gap without.", "The ground state's values with spin–orbit coupling are our DFT code's without it, plus the changes that VASP finds in r²SCAN, since our DFT code can't add it with our PAW files that hold 4f electrons in the core."], "caution": "Some of these results are doubtful; see the notes after them.", "values": {"refractive_index_at_long_wavelengths": 2.58, "electronic_permittivity": 6.67, "refractive_index_at_589_nm": 2.92, "refractive_index_at_589_nm_by_polarisation": {"perpendicular to the ab plane": 2.76, "along b": 2.99, "along a": 2.99}, "birefringence_at_long_wavelengths": 0.136, "birefringence_at_589_nm": 0.226, "abbe_number": null, "onset_of_direct_absorption_at_1_per_μm_eV": 2.73, "onset_above_band_gap_eV": 0.8, "onset_of_direct_absorption_at_10_per_μm_eV": 2.81, "direct_absorption_at_589_nm_per_μm": 0, "efficiency_of_an_ideal_solar_cell_0.5_μm_thick_by_direct_absorption_percent": 6.6}, "structure": {"cell": {"a": 7.96, "b": 13.792, "c": 7.896, "beta": 109.68}, "sites": [["Na", "2a", 0, 0, 0], ["Na", "4g", 0, 0.3359, 0], ["Nd", "4h", 0, 0.1671, 0.5], ["Ac", "2d", 0, 0.5, 0.5], ["Te", "4i", 0.2376, 0, 0.7467], ["Te", "8j", 0.2455, 0.1723, 0.2539]], "relaxed_in": "r²SCAN+rVV10", "starting_structure": "a calculated one from the Alexandria database"}, "ground_state": {"method": "r²SCAN+rVV10", "program": "our DFT code", "energy_above_hull_meV_per_atom": 4, "magnetic_order_without_4f_moments": "none"}, "notes_on_the_results": {"notes": ["Every transition is moved up by 0.37 eV, which makes the least direct gap 2.36 eV, as in HSE06. The band gap in HSE06 is 1.93 eV, and without phonons nothing is absorbed between the two.", "The transition across r²SCAN+rVV10's least direct gap, at the zone-boundary point k = (0.5, 0.5, −0.5), is weak: its Kane energy 2|p|²/m is 0.03 eV, as a mean over polarisations. The first transition at that point whose mean Kane energy is 1 eV or more lies 0.42 eV higher.", "Direct absorption that is under 1 per μm, but can still matter in a thick piece, begins at the least direct gap of 2.36 eV.", "The polarisations' onsets lie close together: their spread, from where one reaches 1 per μm to where all do, is 0.01 eV.", "Up to 9 eV, the mean ε₂, smoothed by 0.1 eV, has peaks of 12 at 3.2 eV and 11 at 5.6 eV.", "The mean index rises by 0.4409 from 656 to 486 nm, for an Abbe number of 4.3, which doesn't count, since the crystal absorbs at or near those wavelengths.", "Sunlight (AM1.5G) offers 16.1 mA/cm² above the band gap of 1.93 eV, of which a film 500 nm thick on a mirror, with no reflection at its front, absorbs 4.5 by direct transitions. With only the radiative loss of a perfect absorber with that gap, a film's efficiency would be 6.6%. With so indirect a gap a real film also absorbs with a phonon's help, as silicon does, and could be far more efficient.", "Spin–orbit coupling, which is left out, narrows the least direct gap by an estimated 0.11 eV, and may move the onsets by as much.", "The remaining notes are on the crystal's structure and ground state.", "The ground state's band edges weren't searched for again with spin–orbit coupling, so its gap with that may be too wide."]}, "run_times": {"this_property": ["Our DFT code, HSE06 single point with band energies (12 atoms, 3×3×3 k-mesh, bands at 7 k-points): 4.0 min on 32 vCPUs (Intel Xeon).", "Our DFT code, r²SCAN+rVV10 single point with independent-particle optics, 2 runs (12 atoms, 36 k-points): 63 s (1 k-point for the optics, 47 empty bands) and 19 min (92 empty bands, k·p interpolation between the k-points) on 4 vCPUs (Intel Xeon).", "Together these used 3.5 vCPU-hours."]}}